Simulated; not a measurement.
{"formula": "Ac2FeN3", "space_group": "Immm", "property": "electric field gradients and quadrupole couplings", "method": {"name": "r²SCAN", "program": "dft", "known_error": "In our tests on 74 crystals, none a known magnet or with a U, 83 quadrupole couplings lay typically 10% from the measured ones, but small ones can be far off, and in four salts with nearly degenerate d orbitals Fe's Mössbauer splittings were mostly 1.6 to 3 times too large."}, "notes": ["The gradients are for atoms at rest. Vzz is the tensor's principal value of largest size. A coupling is the size of eQVzz/h, for the isotope's tabulated quadrupole moment Q (Stone, IAEA, INDC(NDS)-0833, 2021). A site's number counts its element's sites in the structure's order.", "We haven't compared a gradient at Ac with measurement, so the known error doesn't cover it.", "The gradients are those of the magnetic state, whose order, uneven filling of the orbitals or slight distortion can give a site a gradient or an asymmetry that the structure's symmetry forbids. Where it makes a site's atoms differ, the largest is given. An NQR line leaves out the hyperfine field of that order, which would split it.", "The values leave out spin–orbit coupling.", "The remaining notes are on the crystal's structure and ground state.", "r²SCAN can choose the wrong magnetic order, or give one to a crystal that really has none."], "caution": "Some of these results are doubtful; see the notes after them.", "values": {"sites": {"Fe": {"Vzz_1e21_V_per_m2": -3.35, "asymmetry": 0.0}, "Ac": {"Vzz_1e21_V_per_m2": -20.1, "asymmetry": 0.34}, "N1": {"Vzz_1e21_V_per_m2": -4.38, "asymmetry": 0.77, "Vzz_axis": "along c", "isotope": "14N", "quadrupole_coupling_size_MHz": 2.16, "highest_NQR_line_MHz": 2.04}, "N2": {"Vzz_1e21_V_per_m2": -2.47, "asymmetry": 0.99, "isotope": "14N", "quadrupole_coupling_size_MHz": 1.22, "highest_NQR_line_MHz": 1.21}}}, "structure": {"cell": {"a": 3.858, "b": 3.91, "c": 13.069}, "sites": [["Fe", "2a", 0, 0, 0], ["Ac", "4i", 0, 0, 0.3546], ["N", "2d", 0.5, 0, 0.5], ["N", "4i", 0, 0, 0.152]], "relaxed_in": "r²SCAN", "starting_structure": "a guess, made by putting other elements into another crystal's structure, and relaxing or resizing it with learned potentials"}, "ground_state": {"method": "r²SCAN", "program": "dft", "energy_above_hull_meV_per_atom": 33, "magnetic_order": "antiferromagnetic"}, "notes_on_the_results": {"notes": ["By Löwdin's projections, N1's p orbital along the axis of Vzz holds 1.44 electrons, and the two across it 1.34 each on average; N2's p orbital along the axis of Vzz holds 1.41 electrons, and the two across it 1.34 each on average. These counts move charge from anions to cations, so they compare only between sites with like neighbours, and to about 0.03 electron. In our tests an imbalance of under 0.2 electron followed the gradient poorly.", "Where the asymmetry is near 1, Vzz's sign and axis say little.", "The remaining notes are on the crystal's structure and ground state.", "Without a U, the gap in r²SCAN of a compound with moments on an open d shell can be several times too narrow."]}, "run_times": {"this_property": ["r²SCAN single point with electric field gradients (12 atoms, 200 k-points, spin-polarised): 28 s on 16 vCPUs (Intel Xeon).", "r²SCAN single point (12 atoms, 200 k-points, spin-polarised): 42 s on 16 vCPUs (Intel Xeon).", "Together these used 19 vCPU-minutes."]}}